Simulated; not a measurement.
{"material": "amorphous SiO₂/largely crystalline HfO₂ with an oxide layer of 75% Gd and 25% Sr", "family": "dipole layers between amorphous silica and largely crystalline hafnia", "design": {"dopant": "Sr", "codopant": "Gd", "share": 75}, "added_cations_1e14_per_cm2": {"Gd": 5.44, "Sr": 1.81}, "method": "Learned potentials made this structure. NEP89 quenched the two films, and PET-MAD relaxed them, and then, with every mass set to 25 u, melted the middle of the stack at 5000 K, held it at 3200 K for 4.5 ps, cooled it to 1400 K in 9 ps and then to 100 K, and relaxed it. r²SCAN in VASP at 420 eV (PAW, Γ point, dipole correction) then relaxed it for up to 12 steps, towards 0.12 eV/Å. Atoms tagged 0 stayed where the potentials put them, and those tagged 2 moved as one body. A threshold shift is the vacuum step of a blank, which is the same stack with a layer of HfO₂, less this stack's. The learned potential is poor for open 4f shells, so it melted Y in place of Gd, and only the DFT relaxation tells the two apart. There Gd is trivalent, with its 4f electrons held in the core, so their levels are left out of the gap. Our DFT code has no PAW file of Eu, Gd or Yb with 4f in the core, so VASP calculated these cells. The undoped ones are our DFT code's.", "check_against_measurements": "This method missed its check: for six elements, differences between mean shifts were 0.32 V off, where 0.25 was allowed and predicting no change gives 0.44. That supports a large change's direction, and not its size. The other quantities are unchecked. Measured with Gd alone, in other stacks: about −0.35 V from a cap of unknown dose, though +0.11 V without the gate's silicon overlayer (Caraveo-Frescas et al., Applied Physics Letters, 2012). Measured with Sr alone, in other stacks: the most negative of five caps of unknown dose (Kirsch et al., Applied Physics Letters, 2008), whose shifts were 0.25 to 0.6 V in size (Sivasubramani et al., VLSI Symposium 2007).", "limits": "There is no silicon channel, gate metal or fixed charge, and the layer was put at the interface by hand. The potentials have no explicit long-range electrostatics. PET-MAD's energies favour large dipoles more than r²SCAN's do, so it probably exaggerates differences between layers. The slab's free faces can set its gap. The melt's height is fixed by an assumed volume for each oxide, which the added thickness mostly repeats.", "note": "This is one small glass. Its step scatters from glass to glass by 0.6 to 1.2 V, depending on the layer, so only the mean of many is a prediction. A state's shares are of its weight inside VASP's PAW spheres, and another division would give other shares.", "zero_of_the_shifts": "The blank only adds HfO₂ to HfO₂, which should shift nothing, yet its vacuum step lies 0.26 ± 0.05 V from that of the stack with no layer, for an unknown cause. So the zero of these shifts is unsure by about that much, and those from the blank were mostly more negative than the measured ones.", "threshold_shift_of_all_cells_V": {"mean": -0.618, "standard_error": 0.074, "cells": 128, "mean_from_the_stack_with_no_layer": -0.353}, "r2SCAN": {"vacuum_step_hafnia_less_silica_eV": -1.487, "slab_gap_eV": 4.097, "highest_filled_state_shares": {"Si": 0.01, "O": 0.97, "Hf": 0.0, "Gd": 0.01, "Sr": 0.0}, "lowest_empty_state_shares": {"Si": 0.0, "O": 0.15, "Hf": 0.83, "Gd": 0.02, "Sr": 0.01}, "threshold_shift_V": 0.866, "largest_force_left_eV_per_angstrom": 0.22, "dopants": {"Gd": {"effective_coordination_number": 5.78, "oxygen_bond_angstrom": 2.288, "share_of_its_oxygens_on_Si": 0.46, "share_of_its_oxygens_on_Hf": 0.57}, "Sr": {"effective_coordination_number": 5.44, "oxygen_bond_angstrom": 2.564, "share_of_its_oxygens_on_Si": 0.42, "share_of_its_oxygens_on_Hf": 0.75}}, "Si_O_Si_bridges": 41, "oxygens_on_one_Si": 14, "O_O_bonds": 0}, "structure_from_the_learned_potentials": {"cell_angstrom": [10.5, 10.5, 30.0], "elements": "Si O O Si Si O O O O Si O O O Si O Si O Si O O O O Si O Si Si Si Si O O Si O O O Si Si Si Si O O O O Si O O O Si O O O O O O O O Si O O O O O O O O O Si O Si O Si O Si O O O Hf O O Hf O Hf Hf Hf O O Hf Hf O Hf O O O Hf O Hf O O O O O Hf Hf O O Hf O Hf O O O O O O Hf Hf O O Hf O O O O O Hf O Hf O O O Hf O Hf O O O Hf Hf O O Hf O O O O Gd Gd O O Gd O O O O O O Sr Gd Gd O O Sr O Gd", "tags": "0111101011101010110111000111001100110100100001010011111111011110001000012122112121212112222112111121222122111121111221221211222222122112121121211111111111111111111", "positions_angstrom": [[6.169, 8.598, 8.813], [9.031, 9.594, 12.446], [9.54, 2.987, 10.271], [9.961, 9.879, 11.202], [7.362, 1.826, 13.937], [3.147, 6.063, 7.054], [2.14, 4.837, 11.458], [7.966, 6.501, 6.311], [5.446, 8.134, 10.159], [8.975, 6.051, 11.758], [6.809, 3.044, 14.845], [3.481, 0.656, 8.474], [8.324, 4.601, 11.887], [1.668, 5.991, 7.744], [5.54, 8.915, 12.792], [1.436, 3.488, 6.445], [0.997, 10.038, 11.807], [3.065, 8.872, 15.364], [7.749, 8.847, 9.005], [6.004, 5.22, 13.482], [5.034, 1.422, 10.466], [1.638, 7.383, 11.83], [9.06, 3.06, 6.791], [9.16, 4.525, 7.435], [2.323, 1.757, 8.662], [9.098, 3.172, 11.859], [4.584, 5.184, 12.66], [1.448, 6.109, 10.799], [2.502, 4.258, 5.432], [5.231, 5.897, 5.654], [8.781, 7.836, 9.697], [10.354, 3.077, 12.851], [0.892, 1.212, 9.183], [1.892, 6.64, 9.224], [4.783, 8.162, 11.612], [6.56, 4.622, 14.88], [6.396, 6.218, 6.798], [2.038, 8.861, 12.192], [6.425, 4.864, 7.735], [9.197, 1.808, 7.824], [9.124, 6.695, 13.228], [5.918, 7.503, 7.654], [6.14, 3.351, 7.158], [2.119, 2.193, 7.109], [5.834, 2.175, 8.228], [3.026, 2.888, 9.621], [3.899, 4.96, 6.082], [3.464, 9.191, 11.478], [10.445, 3.09, 5.85], [4.702, 3.563, 6.409], [9.942, 6.894, 15.639], [3.166, 2.014, 12.113], [10.34, 5.88, 10.923], [7.989, 5.285, 15.228], [4.401, 6.635, 11.973], [4.018, 2.663, 10.902], [4.738, 3.981, 11.538], [9.302, 0.528, 10.271], [7.493, 2.953, 6.276], [8.379, 0.851, 14.722], [8.032, 7.081, 10.931], [10.095, 8.608, 10.198], [4.004, 10.174, 15.61], [9.209, 6.753, 8.642], [0.376, 6.528, 6.824], [5.028, 0.92, 8.892], [0.564, 8.797, 18.988], [9.854, 1.72, 9.307], [5.696, 10.062, 8.392], [9.309, 6.097, 7.194], [1.32, 4.409, 7.805], [8.641, 6.692, 14.763], [7.386, 10.09, 22.75], [7.487, 5.991, 18.736], [2.132, 2.355, 24.516], [5.636, 3.726, 23.04], [9.101, 6.128, 20.802], [9.061, 8.679, 20.734], [3.888, 6.31, 24.143], [2.181, 8.729, 20.925], [2.136, 3.725, 23.043], [3.501, 5.555, 15.988], [9.135, 8.976, 23.043], [5.65, 3.403, 20.833], [5.638, 5.164, 24.567], [7.409, 2.075, 20.388], [0.382, 7.358, 20.459], [7.384, 7.564, 22.559], [0.388, 6.311, 24.143], [0.383, 7.563, 22.559], [9.135, 7.606, 24.516], [7.553, 3.378, 18.892], [0.385, 7.648, 17.129], [5.637, 10.414, 24.566], [3.872, 2.153, 20.416], [6.053, 0.892, 13.685], [10.438, 6.263, 18.67], [9.122, 3.417, 20.941], [2.133, 7.604, 24.518], [3.827, 3.255, 18.762], [2.135, 8.975, 23.044], [7.387, 6.311, 24.142], [3.88, 7.563, 22.56], [9.44, 0.958, 20.07], [0.386, 1.062, 24.141], [0.386, 10.089, 22.753], [0.448, 2.283, 20.446], [3.955, 8.686, 18.911], [2.053, 0.948, 20.431], [7.545, 7.841, 15.064], [0.382, 2.313, 22.557], [3.51, 4.914, 13.894], [0.205, 3.525, 18.869], [9.064, 4.759, 19.3], [7.322, 7.229, 20.431], [9.136, 10.414, 24.566], [3.879, 2.313, 22.557], [5.6, 10.018, 19.43], [0.387, 4.84, 22.753], [2.136, 10.413, 24.567], [2.167, 3.448, 20.899], [5.633, 2.356, 24.512], [2.129, 6.252, 20.269], [3.828, 7.327, 20.432], [2.138, 5.163, 24.568], [3.886, 1.062, 24.141], [9.133, 2.356, 24.512], [3.886, 4.839, 22.753], [5.633, 7.606, 24.515], [9.136, 3.727, 23.041], [4.058, 0.689, 18.742], [7.386, 1.062, 24.139], [3.885, 10.089, 22.753], [5.626, 8.698, 20.964], [1.556, 0.773, 17.664], [5.635, 8.977, 23.042], [2.276, 10.018, 19.067], [7.381, 2.315, 22.556], [5.613, 0.938, 20.802], [8.89, 9.813, 18.963], [9.137, 5.164, 24.566], [9.467, 9.351, 17.143], [7.387, 4.842, 22.751], [1.843, 6.306, 16.861], [3.215, 1.753, 16.719], [3.993, 0.415, 13.394], [5.521, 6.208, 20.476], [7.128, 8.61, 18.874], [1.904, 3.396, 13.229], [1.718, 8.938, 16.262], [3.946, 7.533, 15.466], [5.556, 4.989, 16.11], [2.61, 3.843, 16.46], [2.448, 9.097, 13.79], [7.925, 2.204, 12.457], [6.088, 7.401, 16.942], [5.64, 4.6, 18.898], [2.061, 4.77, 18.568], [7.253, 0.602, 18.881], [2.398, 1.637, 14.643], [0.152, 0.426, 15.551], [4.116, 5.921, 18.031], [7.399, 9.512, 13.703]]}, "structure_after_r2SCAN": {"cell_angstrom": [10.5, 10.5, 30.0], "elements": "Si O O Si Si O O O O Si O O O Si O Si O Si O O O O Si O Si Si Si Si O O Si O O O Si Si Si Si O O O O Si O O O Si O O O O O O O O Si O O O O O O O O O Si O Si O Si O Si O O O Hf O O Hf O Hf Hf Hf O O Hf Hf O Hf O O O Hf O Hf O O O O O Hf Hf O O Hf O Hf O O O O O O Hf Hf O O Hf O O O O O Hf O Hf O O O Hf O Hf O O O Hf Hf O O Hf O O O O Gd Gd O O Gd O O O O O O Sr Gd Gd O O Sr O Gd", "tags": "0111101011101010110111000111001100110100100001010011111111011110001000012122112121212112222112111121222122111121111221221211222222122112121121211111111111111111111", "positions_angstrom": [[6.169, 8.598, 8.813], [9.125, 9.596, 12.49], [9.534, 2.996, 10.239], [9.994, 9.888, 11.201], [7.36, 1.823, 13.88], [3.147, 6.063, 7.054], [2.174, 4.843, 11.463], [7.966, 6.501, 6.311], [5.447, 8.124, 10.14], [9.004, 6.017, 11.676], [6.775, 3.04, 14.774], [3.481, 0.656, 8.474], [8.316, 4.59, 11.833], [1.668, 5.991, 7.744], [5.529, 8.955, 12.731], [1.436, 3.488, 6.445], [1.037, 10.057, 11.779], [3.18, 8.858, 15.269], [7.749, 8.847, 9.005], [6.111, 5.255, 13.378], [5.002, 1.434, 10.471], [1.581, 7.365, 11.815], [9.06, 3.06, 6.791], [9.16, 4.525, 7.435], [2.323, 1.757, 8.662], [9.108, 3.171, 11.825], [4.684, 5.201, 12.569], [1.455, 6.083, 10.779], [2.502, 4.258, 5.432], [5.231, 5.897, 5.654], [8.791, 7.847, 9.684], [10.363, 3.087, 12.817], [0.892, 1.212, 9.183], [1.892, 6.64, 9.224], [4.777, 8.169, 11.576], [6.661, 4.633, 14.768], [6.396, 6.218, 6.798], [2.015, 8.828, 12.168], [6.425, 4.864, 7.735], [9.197, 1.808, 7.824], [9.253, 6.664, 13.124], [5.918, 7.503, 7.654], [6.14, 3.351, 7.158], [2.119, 2.193, 7.109], [5.834, 2.175, 8.228], [3.028, 2.913, 9.584], [3.899, 4.96, 6.082], [3.436, 9.156, 11.434], [10.445, 3.09, 5.85], [4.702, 3.563, 6.409], [10.049, 6.887, 15.497], [3.213, 2.179, 12.126], [10.35, 5.827, 10.822], [8.148, 5.184, 15.06], [4.404, 6.657, 11.946], [4.029, 2.745, 10.86], [4.832, 4.056, 11.401], [9.314, 0.533, 10.288], [7.493, 2.953, 6.276], [8.363, 0.86, 14.696], [8.043, 7.08, 10.911], [10.1, 8.62, 10.193], [4.151, 10.143, 15.44], [9.209, 6.753, 8.642], [0.376, 6.528, 6.824], [5.028, 0.92, 8.892], [0.65, 8.759, 18.785], [9.854, 1.72, 9.307], [5.696, 10.062, 8.392], [9.309, 6.097, 7.194], [1.32, 4.409, 7.805], [8.745, 6.635, 14.645], [7.51, 10.008, 22.462], [7.643, 5.951, 18.495], [2.256, 2.272, 24.227], [5.76, 3.644, 22.752], [9.232, 6.055, 20.572], [9.182, 8.61, 20.488], [4.012, 6.228, 23.855], [2.33, 8.669, 20.637], [2.26, 3.642, 22.754], [3.614, 5.553, 15.835], [9.259, 8.894, 22.754], [5.772, 3.327, 20.553], [5.763, 5.082, 24.278], [7.547, 2.014, 20.117], [0.503, 7.288, 20.217], [7.508, 7.482, 22.27], [0.512, 6.229, 23.855], [0.507, 7.481, 22.27], [9.26, 7.524, 24.228], [7.714, 3.312, 18.633], [0.522, 7.612, 16.963], [5.762, 10.332, 24.277], [3.992, 2.073, 20.154], [6.056, 0.906, 13.596], [10.563, 6.218, 18.448], [9.245, 3.341, 20.679], [2.257, 7.522, 24.23], [3.942, 3.171, 18.486], [2.259, 8.893, 22.756], [7.512, 6.229, 23.854], [4.005, 7.481, 22.271], [9.556, 0.896, 19.815], [0.51, 0.98, 23.852], [0.51, 10.007, 22.464], [0.578, 2.186, 20.168], [4.11, 8.633, 18.637], [2.177, 0.868, 20.188], [7.592, 7.728, 14.947], [0.506, 2.231, 22.268], [3.646, 4.916, 13.81], [0.292, 3.467, 18.634], [9.187, 4.7, 19.066], [7.463, 7.168, 20.178], [9.26, 10.332, 24.278], [4.003, 2.231, 22.269], [5.733, 9.972, 19.206], [0.512, 4.758, 22.465], [2.261, 10.331, 24.278], [2.286, 3.372, 20.609], [5.757, 2.274, 24.223], [2.243, 6.207, 20.05], [3.961, 7.249, 20.125], [2.263, 5.081, 24.279], [4.01, 0.98, 23.853], [9.257, 2.274, 24.224], [4.01, 4.757, 22.464], [5.758, 7.523, 24.226], [9.26, 3.645, 22.752], [4.169, 0.616, 18.54], [7.511, 0.98, 23.851], [4.009, 10.007, 22.464], [5.748, 8.626, 20.695], [1.625, 0.804, 17.531], [5.759, 8.895, 22.754], [2.389, 9.944, 18.805], [7.505, 2.233, 22.267], [5.743, 0.878, 20.562], [9.016, 9.756, 18.726], [9.261, 5.082, 24.278], [9.592, 9.299, 16.913], [7.511, 4.76, 22.462], [1.937, 6.254, 16.622], [3.33, 1.703, 16.542], [4.008, 0.41, 13.198], [5.668, 6.16, 20.203], [7.272, 8.571, 18.65], [1.901, 3.451, 13.35], [1.951, 8.939, 16.328], [4.044, 7.503, 15.295], [5.688, 5.052, 16.013], [2.721, 3.811, 16.164], [2.415, 9.052, 13.768], [7.948, 2.189, 12.411], [6.11, 7.447, 16.807], [5.778, 4.542, 18.618], [2.153, 4.696, 18.371], [7.375, 0.549, 18.64], [2.368, 1.524, 14.521], [0.207, 0.39, 15.311], [4.174, 5.93, 17.901], [7.41, 9.497, 13.676]]}, "run_times": ["melt and quench of 2 cells with the learned potential PET-MAD, 64 runs (163 atoms): 2,127 to 6,183 s each on 4 vCPUs (AMD EPYC, Intel Xeon).", "r²SCAN relaxation in VASP, 128 runs (163 atoms): 764 to 6,133 s each on 16 vCPUs (AMD EPYC, Intel Xeon).", "HSE06 single point in VASP, 4 runs (163 atoms): 1,410 to 1,821 s each on 16 vCPUs (AMD EPYC, Intel Xeon)."]}